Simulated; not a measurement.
{"formula": "La2Zr2O7", "space_group": "Fd-3m", "property": "band gap", "method": {"name": "HSE06, without phonons or spin–orbit coupling, but for the values that name the coupling", "program": "dft"}, "caution": "The crystal's structure or ground state is in some doubt; see the notes after the results.", "values": {"band_gap_eV": 5.6, "gap_type": "direct", "valence_top_at": "Γ", "conduction_bottom_at": "Γ", "least_direct_gap_eV": 5.6, "band_gap_with_spin_orbit_eV": 5.57}, "structure": {"origin_choice": 2, "cell": {"a": 10.814}, "sites": [["La", "16c", 0, 0, 0], ["Zr", "16d", 0.5, 0.5, 0.5], ["O", "8a", 0.125, 0.125, 0.125], ["O", "48f", 0.4184, 0.125, 0.125]], "relaxed_in": "r²SCAN", "starting_structure": "a measured one from the Crystallography Open Database"}, "ground_state": {"method": "r²SCAN", "program": "dft", "energy_above_hull_meV_per_atom": 0, "band_gap_eV": 4.56, "magnetic_order": "none"}, "notes_on_the_results": {"notes": ["The valence bands are as high at X, to within 0.01 eV.", "The gap with spin–orbit coupling is HSE06's, less the 0.03 eV that the coupling takes from the gap in r²SCAN on this structure.", "The remaining notes are on the crystal's structure and ground state.", "Learned potentials relaxed some other structures of this formula and put them higher, and DFT didn't calculate them, so one may still be lower."], "on_the_method": {"known_error": "In our tests on crystals other than halides to which it gave 4 to 6 eV, HSE06 missed 14 measured band gaps by 0.4 eV on average, nearly always too narrow, and 28 edges of absorption by as much, either way."}}, "run_times": {"this_property": ["HSE06 single point (22 atoms, 16 k-points): 33 s on 16 vCPUs (Intel Xeon).", "r²SCAN+SOC single point with band energies (22 atoms, 3×3×3 k-mesh, with a search for the band edges): 1.8 min on 16 vCPUs (Intel Xeon).", "Together these used 38 vCPU-minutes.", "Of these, the runs added for a study of the band edges with spin–orbit coupling used 29 vCPU-minutes."]}}